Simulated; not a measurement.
{"property": "how strain changes a hop's barrier", "host": "polar Hf0.5Zr0.5O2 with its cations ordered", "formula": "HfZrO4", "defect": "an interstitial Al", "symbol": "Al_i", "method": "Plane-wave PAW DFT in our DFT code, in a supercell of 144 sites with one k-point away from Γ, Gaussian smearing of 0.01 eV and no symmetry, at 0 K and without vibrations, dispersion or spin–orbit coupling. The starts are the lowest form and the highest saddle of the lowest path for long-range travel that a search with elastic bands had found in r²SCAN, without strain and with an older build. r²SCAN relaxed the atoms to 0.005 eV/Å without strain, and to 0.01 at each strain of the series. The saddle, to twice those forces, came from a minimum-mode search that tested its curvature and order once but not its ends, and was mostly followed by relaxations across that mode and our own Newton steps along it. HSE06 and PBEsol each moved the atoms again, without strain. Each method has its own lattice and elastic constants, and its cutoff's middle is 570 eV in r²SCAN, 510 eV in HSE06 and 510 eV in PBEsol. Each relaxed cell was searched for lower electronic states. A strained one starts from the unstrained structure and magnetic order, so another form may come lower under strain. Dipoles come from the stress less the perfect supercell's, averaged over the defect's own symmetry. Charged formation energies have Kumagai and Oba's correction, with r²SCAN's static permittivity and its slope in the strain. Their dipoles take the band edge's own slope, in place of the program's estimated offset. A barrier is a plain difference of energies.", "known_error": "This kind missed its check against measurements. The main methods missed five measured migration volumes, all small, by 93% of their mean size on average. Only one was in a host with a gap, germanium, where r²SCAN has the right sign but over twice the size. No saddle's anisotropy was checked. A migration volume can depend on the supercell's size, mostly in oxides and Ge. In r²SCAN a larger supercell changed 13 of 77 migration volumes by over 10% and 0.5 Å³, with a median of 19% among those. Ten of them were among the 32 in oxides, and two among the five in Ge.", "definitions": "Strain and stress are positive in tension. The conventional cell's a lies along x and its b in the plane of x and y, and tensors are listed as xx, yy, zz, yz, xz and xy. The elastic dipole is minus the formation energy's slope in the strain, with the atoms' chemical potentials fixed. The relaxation volume is that energy's slope in the pressure, where 1 Å³ is 6.24 meV/GPa. It's the crystal's change of volume at a fixed number of sites. An atom's listed neighbours are only its nearest, and may leave out bonds that are over about a tenth longer. A charged defect's values depend on where its electrons go, and have the Fermi level tied to the valence band's top unless they name the conduction band. Where a strain splits either edge, dipoles and slopes take its mean. The barrier is the saddle's energy over the lowest form's, which needn't lie beside it, and leaves out the defect's formation. The migration dipole is the saddle's less the mean over the lowest form's orientations, and a positive migration volume means that pressure raises the barrier. Under biaxial strain the crystal is a film on the named plane with a free face, and under uniaxial stress a bar along the named direction with free sides, both by linear elasticity.", "notes": ["Another saddle on the path lay within 0.15 eV of this one, and could become the highest under strain.", "This charge needn't be the stable one at a given Fermi level.", "The series changes the barrier by more than the margin at which the search met another form. No such rival was strained, so at the larger strains this needn't be the barrier to travel.", "Without strain, one such path runs only along one line, or any equivalent one, and the search found none as low that spreads further."], "host_crystal": {"space_group": "Pc", "a_b_c_Å": {"r²SCAN": [5.265, 5.051, 5.078], "HSE06": [5.256, 5.046, 5.072], "PBEsol": [5.242, 5.034, 5.056]}, "β_in_r²SCAN_degrees": 90.2, "volume_per_atom_Å3": {"r²SCAN": 11.25, "HSE06": 11.21, "PBEsol": 11.12}, "bulk_modulus_GPa": {"r²SCAN": 214, "HSE06": 215, "PBEsol": 215}, "elastic_constants_in_r²SCAN_GPa": {"C11": 374, "C12": 143, "C13": 108, "C15": -1, "C22": 404, "C23": 130, "C25": 3, "C33": 395, "C35": 2, "C44": 92, "C46": -2, "C55": 89, "C66": 130}, "band_gap_eV": {"r²SCAN": 4.47, "HSE06": 5.63, "PBEsol": 3.93}, "gap_under_pressure_meV_per_GPa": {"r²SCAN": 13.0, "HSE06": 10.9, "PBEsol": 14.0}}, "lowest_form": {"charge": 3, "net_spin_μB": 0, "structure_in_r²SCAN": {"point_group_within_0.1_Å": "1", "in_words": "One Al lies between the sites, with 6 O at 1.80 to 1.97 Å. The host's other largest moves are O by 0.73 Å, Zr by 0.41 Å, Hf by 0.40 Å and O by 0.36 Å.", "nearest_atoms_Å": ["Al 0.00 0.00 0.00", "O -1.26 -0.86 -0.94", "O 1.12 1.12 0.99", "O 0.49 1.18 -1.38", "O -1.30 1.11 0.84", "O 0.05 -1.32 1.36", "O 1.28 -1.25 -0.81", "Hf 2.63 0.23 -0.19", "Zr -0.71 0.05 2.69", "O 1.12 -1.28 3.91"]}, "Bader_charges_and_volumes_in_r²SCAN": "Al +2.57 e and 2.9 Å³; the perfect host's Hf +2.73 e and 9.8 Å³; the perfect host's O -1.36 e and 12.0 Å³; the perfect host's Zr +2.70 e and 9.9 Å³", "elastic_dipole_eV": {"r²SCAN": [37.5, 12.1, 17.1, -2.1, -4.7, -0.2], "HSE06": [38.7, 11.8, 17.9, -2.1, -4.9, -0.2], "PBEsol": [33.8, 11.4, 15.7, -1.8, -5.0, 0.0]}, "relaxation_volume_Å3": {"r²SCAN": 17.2, "HSE06": 18.0, "PBEsol": 15.3}, "relaxation_volume_with_the_Fermi_level_at_the_conduction_band_Å3": {"r²SCAN": 23.5, "HSE06": 23.2, "PBEsol": 22.0}}, "saddle": {"charge": 3, "net_spin_μB": 0, "structure_in_r²SCAN": {"point_group_within_0.1_Å": "1", "in_words": "One Al lies between the sites, with 3 O at 1.70 to 1.72 Å and 1 O at 1.97 Å. The host's other largest moves are O by 0.78 Å, Zr by 0.53 Å, Hf by 0.48 Å and O by 0.44 Å.", "nearest_atoms_Å": ["Al 0.00 0.00 0.00", "O 1.54 -0.51 0.49", "O -1.20 -1.18 0.37", "O -0.15 1.57 -0.69", "O 0.14 -0.91 -1.74", "Hf 1.26 0.77 -2.13", "Zr -2.38 0.49 1.02"]}, "Bader_charges_and_volumes_in_r²SCAN": "Al +2.54 e and 3.1 Å³", "elastic_dipole_eV": {"r²SCAN": [31.2, 6.5, 16.4, -11.3, -6.7, -0.8], "HSE06": [32.1, 7.0, 18.3, -11.2, -7.2, -0.6], "PBEsol": [30.4, 6.2, 14.7, -10.7, -5.8, -0.5]}, "relaxation_volume_Å3": {"r²SCAN": 14.2, "HSE06": 15.2, "PBEsol": 13.0}, "relaxation_volume_with_the_Fermi_level_at_the_conduction_band_Å3": {"r²SCAN": 20.5, "HSE06": 20.5, "PBEsol": 19.7}}, "hop": {"largest_moves_between_its_ends": "Al by (-0.4, -0.7, -1.6) Å", "barrier_eV": {"r²SCAN": 2.38, "HSE06": 2.45, "PBEsol": 2.25}, "migration_dipole_eV": {"r²SCAN": [-6.3, -5.5, -0.6, -11.3, -1.9, -0.8], "HSE06": [-6.6, -4.8, 0.4, -11.2, -2.3, -0.6], "PBEsol": [-3.5, -5.2, -1.0, -10.7, -0.9, -0.5]}, "migration_volume_Å3": {"r²SCAN": -3.0, "HSE06": -2.7, "PBEsol": -2.3}, "slopes_of_the_barrier": {"meV_per_%_of_biaxial_strain": {"(0 0 1)": {"r²SCAN": 114, "HSE06": 117, "PBEsol": 80}}, "meV_per_%_of_strain_under_uniaxial_stress": {"[1 0 0]": {"r²SCAN": 46, "HSE06": 54, "PBEsol": 16}}}, "classical_rates_with_an_assumed_prefactor_of_1e13_per_s": {"at_400_°C": {"log10_of_hops_per_s": {"r²SCAN": -4.8, "HSE06": -5.4, "PBEsol": -3.9}, "factor_at_1_GPa_of_pressure": {"r²SCAN": 1.4, "HSE06": 1.3, "PBEsol": 1.3}, "range_of_the_methods_in_decades": 1.5}}}, "agreement_of_the_methods": "Each of the defect's volumes and slopes has 3 methods. Of the 7 that aren't close to zero, they agree on every sign, and their range is a median 15% of the largest size. With r²SCAN in VASP at 600 eV, on the same lattice, elastic constants and k-points, the migration volume is -3.1 Å³ against -3.0, which differs by 0% of the host's volume per atom. Its dipole's components change by up to 0.2 eV and its principal values by 0.2, of at most 15.0.", "series_in_r²SCAN": {"hydrostatic_pressure": {"volume_change_%": [-1.5, 0.0, 1.5], "pressure_GPa": [3.35, 0.0, -3.07], "lowest_form": {"mean_distance_from_Al_to_its_6_nearest_O_Å": [1.88, 1.885, 1.889]}, "saddle": {"mean_distance_from_Al_to_its_3_nearest_O_Å": [1.708, 1.713, 1.718]}, "barrier_eV": [2.315, 2.376, 2.44]}, "biaxial_strain_on_(0 0 1)": {"strain_%": [-2.0, -1.0, 0.0, 1.0, 2.0], "stress_GPa": [-10.07, -4.84, 0.0, 4.34, 8.03], "volume_change_per_unit_strain": 1.4, "lowest_form": {"mean_distance_from_Al_to_its_6_nearest_O_Å": [1.877, 1.881, 1.885, 1.889, 1.893]}, "saddle": {"mean_distance_from_Al_to_its_3_nearest_O_Å": [1.708, 1.709, 1.713, 1.717, 1.72]}, "barrier_eV": [2.168, 2.269, 2.376, 2.502, 2.647]}, "uniaxial_stress_along_[1 0 0]": {"strain_%": [-1.0, 0.0, 1.0], "stress_GPa": [-3.23, 0.0, 3.01], "volume_change_per_unit_strain": 0.53, "lowest_form": {"mean_distance_from_Al_to_its_6_nearest_O_Å": [1.885, 1.885, 1.885]}, "saddle": {"mean_distance_from_Al_to_its_3_nearest_O_Å": [1.711, 1.713, 1.714]}, "barrier_eV": [2.339, 2.376, 2.432]}}, "run_times": ["r²SCAN relaxation and search for lower states of the perfect supercell, in our DFT code (144 atoms): 185 s on 8 vCPUs (AMD EPYC).", "r²SCAN relaxation and search for lower states, in our DFT code (145 atoms): 234 s on 8 vCPUs (AMD EPYC).", "r²SCAN relaxations and searches for lower states under strain of the perfect supercell, in our DFT code, 3 runs (144 atoms): 378 to 863 s each on 8 vCPUs (AMD EPYC).", "r²SCAN relaxations and searches for lower states under strain, in our DFT code (145 atoms): 1,529 s on 8 vCPUs (AMD EPYC).", "r²SCAN saddle search and search for lower states, in our DFT code (145 atoms): 911 s on 8 vCPUs (AMD EPYC).", "r²SCAN saddle searches and searches for lower states under strain, in our DFT code (145 atoms): 2,206 s on 8 vCPUs (AMD EPYC).", "HSE06 relaxation and search for lower states of the perfect supercell, in our DFT code (144 atoms): 38 s on one H100.", "HSE06 relaxation and search for lower states, in our DFT code (145 atoms): 46 s on one H100.", "HSE06 saddle search and search for lower states, in our DFT code (145 atoms): 53 s on one H200.", "PBEsol relaxation and search for lower states of the perfect supercell, in our DFT code (144 atoms): 92 s on 8 vCPUs (AMD EPYC).", "PBEsol relaxation and search for lower states, in our DFT code (145 atoms): 99 s on 8 vCPUs (AMD EPYC).", "PBEsol saddle search and search for lower states, in our DFT code (145 atoms): 145 s on 8 vCPUs (AMD EPYC)."]}